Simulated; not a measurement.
{"formula": "Y2MgSe4", "space_group": "Fd-3m", "property": "point defect", "of": {"defect": "interstitial H"}, "method": {"name": "HSE06 supercell at one k-point, with the atoms held where r²SCAN+rVV10 left them after a search in PBEsol, and corrected for its size", "program": "VASP 6.6.1, with our DFT code for the band gap and the permittivities, and pydefect 0.10.1 for the correction", "known_error": "Hydrogen's levels were 0.09 eV from measured ones on average in eight semiconductors."}, "notes": ["Charges from +1 to −1 were calculated, in a supercell of 56 atoms whose images lie 11.6 Å apart. There, at one mean-value k-point, away from Γ, VASP relaxed ten defect structures with PBEsol, and then, with r²SCAN+rVV10, the best at each charge that the defect held. A relaxation stops, often at its first step in the second functional, once it is predicted to gain under 4 meV more in the first or 8 meV in the second, and that gain is counted. One that runs out of steps may have up to 50 meV left. The size correction (after Kumagai and Oba) uses a static permittivity of 12.1.", "Only its likeliest places were calculated, so a lower one may have been missed. Only the nearest neighbours are listed, so longer bonds may be left out.", "The remaining notes are on the crystal's structure and ground state.", "The gap in r²SCAN+rVV10 is typically 20 to 30% too narrow, by our tests."], "values": {"host_band_gap_eV": 2.17, "stable_charges": [1, -1], "transition_levels": [{"charges": "+1/-1", "above_valence_band_eV": 1.47, "below_conduction_band_eV": 0.7}]}, "structure": {"origin_choice": 2, "cell": {"a": 11.588}, "sites": [["Y", "16c", 0, 0, 0], ["Mg", "8b", 0.375, 0.375, 0.375], ["Se", "32e", 0.2459, 0.2459, 0.2459]], "relaxed_in": "r²SCAN+rVV10", "starting_structure": "a calculated one from the Materials Project"}, "ground_state": {"method": "r²SCAN+rVV10", "program": "our DFT code", "energy_above_hull_meV_per_atom": 7, "magnetic_order": "none"}, "notes_on_the_results": {"notes": ["VASP then ran HSE06 on two of the defect's structures and on the perfect cell, with the atoms held. Those are the states that were stable in r²SCAN or might become so, and the hybrid hasn't tested any other charge. The valence-band top is the perfect cell's highest level, moved by r²SCAN's step from its k-point to the true top, and the gap of 2.2 eV is HSE06's by our DFT code.", "As the Fermi level rises through the gap, the defect's charge goes from +1 to −1. (+1/−1) lies 1.47 eV above the valence-band top and 0.70 eV below the conduction-band bottom. It takes more than one electron at once (negative U), and there the charge 0 lies 0.66 eV higher by a hydrogen-like estimate.", "Counting from the valence-band top, the study from r²SCAN+rVV10's energies, in the same gap, has (+1/−1) at 1.39 eV.", "At a charge of +1, it has 1 Se at 1.53 Å. At a charge of −1, it has 4 Y at 2.31 Å and 4 Se at 2.63 Å."]}, "run_times": {"this_property": ["Our DFT code, r²SCAN single point, 2 runs (14 atoms): 11 s (3×3×3 k-mesh) and 12 s (5×5×5 k-mesh) on 4 vCPUs (AMD EPYC).", "Our DFT code, r²SCAN single point with band energies, 3 runs (14 atoms): from 8 s (3×3×3 k-mesh, bands at 2 k-points) to 14 s (3×3×3 k-mesh, bands at 22 k-points) on 4 vCPUs (AMD EPYC), summing to 35 s.", "Our DFT code, HSE06 single point (14 atoms, 3×3×3 k-mesh): 29 s on 16 vCPUs (AMD EPYC).", "Our DFT code, r²SCAN DFPT Γ-point phonons, permittivity and Born charges with their ground state (14 atoms, 4×4×4 k-mesh, further k-points of its own for the field's response): 64 s on 16 vCPUs (AMD EPYC).", "pydefect, finite-size charge corrections, 12 runs: 2 s each on 4 vCPUs, summing to 24 s.", "Its runs, timed or not, include those on the perfect crystal, and the semilocal search for the defect's structures."]}}